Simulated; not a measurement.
{"formula": "LaLuO3", "space_group": "Pnma", "property": "core-level binding energy in X-ray photoemission", "of": {"line": "Lu 4d5/2"}, "method": {"name": "HSE06 without the valence electrons' spin–orbit coupling, with a core electron taken out of one atom in a supercell of 40 atoms, and the valence electrons relaxed (ΔSCF)", "program": "dft", "known_error": "In our tests without moments, this calculation in HSE06 put 15 measured lines of elements past Ti too low by 0.4 to 2.8 eV, so only differences between one element's crystals should be set against measurements."}, "notes": ["The hole leaves the supercell charged. The DFT code adds 0.56 eV for its periodic images, with the electrons' permittivity of 4.2 to 4.5 that it gives in r²SCAN.", "Counted from the valence band's top, an energy tells as much of that top as of the atom's charge, and a spectrum that is counted from the Fermi level would lie higher.", "The energies are the calculation's own, with no measured line to set their scale. In the supercell, the DFT code's search for a lower state of the electrons was off. Satellites, vibrations and surfaces are left out.", "The remaining notes are on the crystal's structure and ground state.", "The gap in r²SCAN is typically 20 to 30% too narrow, by our tests."], "values": {"binding_energy_from_the_valence_band_top_eV": 187.25, "counted_from": "the valence band's top"}, "structure": {"cell": {"a": 6.009, "b": 8.373, "c": 5.818}, "sites": [["La", "4c", 0.0491, 0.25, 0.4856], ["Lu", "4a", 0, 0, 0], ["O", "4c", 0.4498, 0.25, 0.62], ["O", "8d", 0.1963, 0.5637, 0.6947]], "relaxed_in": "r²SCAN", "starting_structure": "a calculated one from the Materials Project"}, "ground_state": {"method": "r²SCAN", "program": "dft", "energy_above_hull_meV_per_atom": 0, "magnetic_order": "none"}, "notes_on_the_results": {"notes": ["The same calculation in plain r²SCAN gives 188.86 eV. Part of that difference is the core's own, and alike in all of the element's crystals."]}, "run_times": {"this_property": ["HSE06 single point (20 atoms, 16 k-points): 23 s on 16 vCPUs (AMD EPYC).", "r²SCAN DFPT permittivity and Born charges with their ground state (20 atoms, 36 k-points, further k-points of its own for the field's response): 15 s on 16 vCPUs (AMD EPYC).", "pydefect, image-charge correction: 2 s on 4 vCPUs (AMD EPYC).", "HSE06 ΔSCF core-level binding energy from a ground state and a spin-polarised core-hole run (40 atoms, 8 k-points): 14 min on 16 vCPUs (AMD EPYC).", "r²SCAN single point (20 atoms, 16 k-points): 10 s on 4 vCPUs (AMD EPYC).", "r²SCAN ΔSCF core-level binding energy from a ground state and a spin-polarised core-hole run (40 atoms, 8 k-points): 23 s on 16 vCPUs (AMD EPYC).", "Together these used 4.1 vCPU-hours."]}}